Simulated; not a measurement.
{"formula": "TmAu3", "space_group": "Pmmn", "property": "surface energy and work function", "of": {"face": "(0 0 1)", "termination": "2 Au, with TmAu at 0.91 Å beneath it as cut"}, "method": {"name": "r²SCAN on a slab", "program": "our DFT code", "known_error": "In our r²SCAN tests, work functions were 0.2 eV too low on average and up to 0.7 (37 faces of 16 crystals), and five elements' mean surface energies within 21% of measurement; compounds' are untested."}, "notes": ["The surface stress is rough: in our test on one face of a metal, it went from 0.8 to 1.9 N/m with the mesh and the thickness.", "The cut breaks 26.5 Au–Au (2.94 to 2.98 Å) and 13.3 Tm–Au (3.00 Å) bonds per nm², for the two new faces together.", "The slab is bare and stoichiometric. A learned potential (PET-OMat) chose its cut and starting positions, from which r²SCAN relaxed it. A reconstruction may have been missed, and no other thickness was tried.", "The values leave out spin–orbit coupling.", "The remaining notes are on the crystal's structure and ground state.", "Tm is calculated as trivalent, with its 4f electrons held in the core, so their moment and levels are left out. Its PAW file is pslibrary's, regenerated with an added f projector that was set by agreement with VASP.", "The ground state's values with spin–orbit coupling are our DFT code's without it, plus the changes that VASP finds in r²SCAN, since our DFT code can't add it with our PAW files that hold 4f electrons in the core."], "caution": "The crystal's structure or ground state is in some doubt; see the notes after the results.", "values": {"surface_energy_J_per_m2": 1.03, "work_function_eV": 4.33, "tensile_surface_stress_averaged_over_directions_N_per_m": 2.1, "outer_atoms_move_out_from_slab_middle_A": {"Au": -0.08}}, "structure": {"origin_choice": 2, "cell": {"a": 4.966, "b": 6.07, "c": 5.083}, "sites": [["Tm", "2a", 0.25, 0.25, 0.1557], ["Au", "2b", 0.25, 0.75, 0.1633], ["Au", "4e", 0.25, 0.5054, 0.6614]], "relaxed_in": "r²SCAN", "starting_structure": "a calculated one from the Materials Project", "slab": {"atoms": 24, "thickness_A": 15.3, "surface_cell": {"a": 4.97, "b": 6.07, "gamma": 90.0}}}, "ground_state": {"method": "r²SCAN", "program": "our DFT code", "energy_above_hull_meV_per_atom": 0, "magnetic_order_without_4f_moments": "none"}, "notes_on_the_results": {"notes": ["The remaining notes are on the crystal's structure and ground state.", "Learned potentials relaxed some other structures of this formula and put them higher, and DFT didn't calculate them, so one may still be lower."]}, "run_times": {"this_property": ["The learned potential PET-OMat, first guess at the structure, which DFT may not use (8 atoms): 9 s on 4 vCPUs (AMD EPYC).", "The learned potential PET-OMat, screening and relaxations of candidate slabs, 3 runs (at most 112 atoms): from 38 s (1 face) to 3.0 min (13 faces) on 16 vCPUs (AMD EPYC), summing to 4.5 min.", "Our DFT code, r²SCAN relaxation in a fixed cell, 4 runs (cell with vacuum, 5 steps): from 37 s (24 atoms, 48 k-points) to 2.0 min (48 atoms, 32 k-points) on 16 vCPUs (AMD EPYC), summing to 4.4 min.", "Our DFT code, r²SCAN single point, 8 runs: from 14 s (8 atoms, 11×11×11 k-mesh) to 1.7 min (48 atoms, 66 k-points, cell with vacuum) on 16 vCPUs (AMD EPYC), summing to 5.1 min.", "Together these used 3.7 vCPU-hours.", "These runs were for 4 cuts of its faces together."]}}